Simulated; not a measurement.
{"property": "migration barrier of a dopant or an impurity", "host": "CdTe", "host_structure": "zinc-blende", "guest": "Pt", "defect": "interstitial Pt", "charge": 0, "unpaired_electrons": 0, "choice_of_charge": "A rough first look in r²SCAN tried the charges +2, +1 and 0. This one was taken as the lowest of those over part of the gap. It needn't be the stable one at a given Fermi level.", "definition": "The highest point of the lowest path that was found on which the guest can travel without end in at least one direction, counted from the defect's lowest form (a form is a relaxed local minimum), at a fixed charge and spin. As for diffusion in equilibrium, the path needn't pass through that form, though a guest that starts there has to get out of it first. The guest may take a host atom's site while that atom stays beside it (within 3.3 Å for the lowest form, unless the path has a lower one, and about 4.7 Å on the way, or 0.3 Å more in the larger cell). It leaves out the energy to form the defect, and any trapping at others.", "method": "Plane-wave PAW DFT in our DFT code, on the host's r²SCAN lattice, with the supercell fixed and all atoms free. Forms were relaxed from many starts and joined by climbing-image elastic bands, in r²SCAN at 420 eV, in 64 sites with 2×2×2 k-points. The search then went on from its low forms and hops in 128 sites with one mean-value k-point. In all it took 111 relaxations and 53 bands in r²SCAN. r²SCAN's barrier is from single points on the deciding structures, at 520 eV with 2×2×2 k-points. HSE06's adds to each of those the change from r²SCAN to HSE06 in the 64-site cell, where both relaxed the forms and the bands. HSE06 had no search of its own. The barrier has no spin polarisation. Single points at 420 eV, with the searches' k-points, then tested the lowest form and the highest saddle against r²SCAN's triplet and, if that lay under 2.5 eV above, against a start with opposite spins. Warnings about magnetism can come from those. There is no zero-point, thermal, spin–orbit or added dispersion term.", "known_errors": "Against measured barriers of interstitials, r²SCAN missed 13 in covalent semiconductors, mostly silicon, by 0.11 eV on average (at worst 0.75 too low); 5 of H, Li and He in TiO₂, SnO₂ and In₂O₃ by 0.42 eV on average (at worst 1.15 too low); and 10 loosely measured ones, most in nitrides, by 0.43 eV on average (at worst 1.15 too low). HSE06 did about as well. None was of a halogen or in HfO₂, ZrO₂ or Al₂O₃, and a measured barrier can include trapping or be along a harder direction. The search can miss a lower form or path. A second one, with other random starts and twice the effort, moved 3 of 97 barriers by over 0.1 eV. VASP, on the same structures, came within 0.02 eV of 18 r²SCAN barriers of closed-shell defects in hosts with a gap, on average, and 0.11 at worst.", "migration_barrier_eV": {"r2SCAN": 0.51, "HSE06": 0.53}, "r2SCAN_barrier_is_for_travel": "in all three dimensions", "directions": {"about": "These are r²SCAN's as relaxed, and those by extent count from form A. Directions and planes are in the conventional cell, and stand for their equivalents, which together may span more dimensions than one path does. All but the lowest had a lighter search, and so are upper bounds.", "r2SCAN_barriers_by_extent_of_travel_eV": {"in all three dimensions": 0.46}}, "path": {"about": "Structures and energies here are r²SCAN's as relaxed, before the final single points, and energies count from form A. A letter stands for all of a form's copies by symmetry, and a hop may be taken either way. Up to five of the lowest forms are listed, with those on the path. Other atoms than those named may lie well off their sites.", "forms": {"A": {"r2SCAN_energy_eV": 0.0, "is": "Pt between the sites. Nearest to the guest are 2 Te at 2.61 to 2.62 Å, 1 Cd at 2.62 Å and 2 Cd at 2.87 Å."}, "B": {"r2SCAN_energy_eV": -0.05, "is": "Pt between the sites. Nearest to the guest are 3 Te at 2.75 to 2.77 Å and 3 Cd at 2.76 to 2.78 Å."}, "C": {"r2SCAN_energy_eV": 0.17, "is": "Pt between the sites. Nearest to the guest are 2 Te at 2.65 Å, 1 Cd at 2.67 Å, 2 Cd at 2.90 Å, 1 Cd at 3.12 Å and 1 Te at 3.21 Å."}, "D": {"r2SCAN_energy_eV": 0.48, "is": "Pt 0.4 Å from a site of Cd, with a displaced Cd atom 2.6 Å from it. Nearest to the guest are 1 Cd at 2.61 Å and 4 Te at 2.68 to 2.77 Å."}, "E": {"r2SCAN_energy_eV": 0.81, "is": "Pt 0.6 Å from a site of Cd, with a displaced Cd atom 2.6 Å from it. Nearest to the guest are 1 Cd at 2.59 Å and 4 Te at 2.64 to 2.87 Å."}}, "hops": [{"hop": 1, "between": ["B", "B"], "largest_moves": "Pt by 2.7 Å", "r2SCAN_energies_along_it_eV": [0.01, -0.01, 0.22, 0.46, 0.18, -0.05, -0.05], "is_the_highest": true}, {"hop": 2, "between": ["A", "B"], "largest_moves": "Pt by 0.5 Å", "r2SCAN_energies_along_it_eV": [-0.05, -0.05, -0.05, -0.05, -0.05]}, {"hop": 3, "between": ["A", "A"], "largest_moves": "Pt by 2.2 Å", "r2SCAN_energies_along_it_eV": [-0.05, -0.05, 0.01, 0.13, 0.04, 0.0, -0.01]}], "a_sequence_of_hops_that_repeats": [1, 2, 3, 2], "at_the_highest_saddle": "Nearest to the guest are 1 Cd at 2.60 Å, 3 Te at 2.73 to 2.82 Å and 3 Cd at 3.00 to 3.11 Å."}, "r2SCAN_as_relaxed_by_sites_in_the_supercell_eV": {"64": 0.51, "128": 0.51, "64, for the larger cell's form and saddle": 0.5}, "structures": {"about": "The cells are the host's r²SCAN ones. The atoms are those within 4.5 Å of the guest, in Å from it, as r²SCAN relaxed them. The saddle needn't lie beside the lowest form.", "space_group": "F-43m (216)", "conventional_cell_ang": [[6.557, 0.0, 0.0], [0.0, 6.557, 0.0], [0.0, 0.0, 6.557]], "supercell_ang": [[0.0, 13.115, 13.115], [13.115, 0.0, 13.115], [13.115, 13.115, 0.0]], "lowest_form": ["Pt 0.00 0.00 0.00", "Te 0.53 -2.29 -1.13", "Te 0.53 1.13 2.30", "Cd 2.49 -0.59 0.59", "Cd -1.04 2.64 0.41", "Cd -1.05 -0.41 -2.64", "Te -2.90 1.15 -1.14", "Cd -1.13 -3.83 0.56", "Cd -1.13 -0.55 3.83", "Te -2.75 -2.16 2.16", "Te 3.93 1.13 -1.13", "Cd 2.21 2.73 -2.73", "Cd -4.42 -0.54 0.54"], "highest_saddle": ["Pt 0.00 0.00 0.00", "Cd -1.46 1.58 1.46", "Te 0.51 -0.41 2.65", "Te -2.66 -0.40 -0.52", "Te 0.49 2.73 -0.52", "Cd 2.07 -2.00 0.85", "Cd -0.87 -1.99 -2.09", "Cd 2.08 0.96 -2.10", "Te 0.62 -3.90 -0.65", "Te 3.97 -0.54 -0.64", "Te 0.62 -0.54 -4.00"]}, "warnings_in_any_run_including_those_set_aside": {"cutoff_below_recommended": "The cutoff of 420 eV is below the recommended 500 eV.", "barrier_in_doubt": "The path is highest at an end point, so it has no barrier, to the accuracy of force_tolerance.", "neb_end_point": "The last end point is at least 0.145 eV higher than another geometry on the same side of the energy maximum, so the barrier from this end point is underestimated.", "lost_moment": "An atom or the cell lost its initial magnetic moment."}, "run_times": ["a first look at one charge, with several r²SCAN relaxations side by side, in our DFT code (65 atoms): 1,758 s on 16 vCPUs (AMD EPYC).", "a stretch of the search, which is many r²SCAN relaxations and elastic bands, in our DFT code, 9 runs (65 to 129 atoms): 2,124 to 7,206 s each on 16 vCPUs (AMD EPYC).", "r²SCAN single point, in our DFT code, 2 runs (65 atoms): 138 to 210 s each on 16 vCPUs (AMD EPYC).", "r²SCAN single point, at the higher cutoff and on the finer mesh, in our DFT code, 3 runs (129 atoms): 369 to 413 s each on 16 vCPUs (AMD EPYC).", "relaxations in r²SCAN and then in HSE06, in our DFT code, 2 runs (65 atoms): 918 to 1,074 s each on 16 vCPUs (AMD EPYC).", "elastic bands in r²SCAN and then in HSE06, with their ends' relaxations, in our DFT code (65 atoms): 1,563 s on 32 vCPUs (AMD EPYC).", "HSE06 single point, in our DFT code (65 atoms): 677 s on 16 vCPUs (AMD EPYC).", "r²SCAN single points that test a closed shell against spin-polarised states, in our DFT code (129 atoms): 859 s on 16 vCPUs (AMD EPYC).", "r²SCAN and HSE06 single points that test a closed shell against spin-polarised states, in our DFT code, 2 runs (65 atoms): 4,234 to 4,678 s each on 16 vCPUs (AMD EPYC)."]}